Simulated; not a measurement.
{"formula": "Ti6FeSb2", "space_group": "P-62m", "property": "magnetocrystalline anisotropy and orbital moments", "method": {"name": "r²SCAN with spin–orbit coupling, in the projected form, by second variation, summed by tetrahedra", "program": "dft", "known_error": "On 20 ferromagnetic metals in our tests, given their measured structures and orders, it had the measured easy direction for 16 and the anisotropy constant within a factor of two for 10, but another order can reverse its sign. r²SCAN has no unique form for spins that can tilt. On 60 random magnets with small cells, in the DFT code but with smearing, older PAW data and coarser k-meshes, the spin–orbit part in its multicollinear form, which we trust less, differed from the projected form's by a median of 21%, and had the other sign for 6. In the projected form, second variation came within 10% of self-consistent runs for 56 of the 58 of those that had both."}, "notes": ["The anisotropy is for 0 K, and includes the dipolar energy. We haven't tested the orbital moments against measurements.", "An element's sites are numbered as they come in the structure.", "The remaining notes are on the crystal's structure and ground state.", "r²SCAN puts the magnetic metals Cr, Fe and Co too low in energy beside many of their compounds, so one that has been made can seem unstable, most of all where that element is among its competing phases.", "r²SCAN can give a metal moments that are too large, or that the real one lacks, and can choose the wrong order."], "values": {"anisotropy_constant_MJ_per_m3": 0.036, "anisotropy_energy_meV_per_magnetic_atom": 0.035, "easy_axis": "c", "direction_is_clear_of_the_k_point_error": true, "spin_magnetisation_T": 0.06, "orbital_moments_μB": {"spins along c": {"Ti2": -0.006, "Fe": 0.032}, "spins along a": {"Ti2": -0.007, "Fe": 0.029}}}, "structure": {"cell": {"a": 7.314, "c": 3.382}, "sites": [["Ti", "3f", 0.3888, 0, 0], ["Ti", "3g", 0.7598, 0, 0.5], ["Fe", "1a", 0, 0, 0], ["Sb", "2d", "1/3", "2/3", 0.5]], "relaxed_in": "r²SCAN", "starting_structure": "a calculated one from the Alexandria database"}, "ground_state": {"method": "r²SCAN", "program": "dft", "energy_above_hull_meV_per_atom": 42, "magnetic_order": "ferromagnetic"}, "notes_on_the_results": {"notes": ["Spin–orbit coupling is added to the collinear state by second variation. In r²SCAN the spin moments within atomic spheres are Ti1 0.07, Ti2 −0.23, Fe 1.51 μB.", "The easy axis is c. Spins at right angles to it, along a, cost 0.0351 meV per magnetic atom more, so K = 0.0358 MJ/m³, to within about 0.0093 from the k-points and how they are summed.", "In meV per magnetic atom, the energy along a less that along c is made of +0.0301 from spin–orbit coupling in second variation with smearing, +0.0064 from removing the smearing and −0.0014 from the dipolar fields between the atoms (without a sample's shape). Half the change in each element's spin–orbit energy is Ti +0.0055, Fe +0.0309, Sb −0.0057. That splits what two elements cause together equally between them, and would add up to the first part if second order were exact.", "Orbital moments are means over a site's atoms, projected on orthogonalised (Löwdin) atomic orbitals, in second variation, and positive where parallel to the atom's spin.", "The anisotropy field 2|K|/M would be 1.62 T and the hardness 3.83, but no field, magnetic hardness or energy product is given as a value where μ₀M is under 0.2 T.", "The dipolar part is summed over the spin density of the run without spin–orbit coupling. It leaves out each atom's field on itself, taking an atom to be all the points that lie nearest to it. With touching spheres as the atoms, it would be −0.0021 meV per magnetic atom, in place of −0.0014.", "In its projected form, r²SCAN sees the spin density only along the direction that is being tested, so a tilt of the spins away from that direction has no exchange field.", "The finest k-mesh has 2,200 points. The directions' energies are summed on it by tetrahedra, which have no smearing but converge more slowly with the k-mesh. The density, the spin and orbital moments and the elements' shares have a Gaussian smearing of 0.1 eV. The PAW data and the cutoff, of 561 eV, are the defaults of the DFT code."]}, "run_times": {"this_property": ["r²SCAN single point (9 atoms, 275 k-points, spin-polarised): 71 s on 4 vCPUs (Intel Xeon).", "NumPy and SciPy, dipolar sum over the spin density: 11 s on 4 vCPUs (Intel Xeon).", "r²SCAN single point with force-theorem magnetic anisotropy, continued from the converged state (9 atoms, 275 k-points, 2,200-point k-mesh for the non-self-consistent bands, spin-polarised): 7.0 min on 4 vCPUs (Intel Xeon).", "Together these used 33 vCPU-minutes."]}}